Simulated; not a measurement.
{"formula": "Hf2AuAl3", "space_group": "Fmmm", "property": "plasma frequency and Fermi velocity", "method": {"name": "r²SCAN", "program": "The DFT code and BoltzTraP2 26.3.1", "known_error": "In our tests on 28 metals, its plasma frequencies missed the measured ones by 13% in the median and were mostly too high, most of all in the magnets Fe and FeSn, at 1.7 and 2.6 times the measured."}, "notes": ["BoltzTraP2 interpolated the bands from 1066 irreducible k-points. The sums over the Fermi surface are at 300 K, without spin–orbit coupling. The plasma frequency is Drude's, unscreened. All electrons are taken to have one mean free path λ, which isn't calculated. Correlations that make electrons heavier are left out."], "values": {"plasma_frequency_eV": 2.62, "rms_fermi_velocity_1e5_m_per_s": 4.09, "resistivity_times_mean_free_path_1e-16_ohm_m2": 31.7, "lowest_plasma_frequency_eV": 2.19, "highest_plasma_frequency_eV": 3.24, "resistivity_times_mean_free_path_along_best_axis_1e-16_ohm_m2": 21.4, "resistivity_times_mean_free_path_along_worst_axis_1e-16_ohm_m2": 41.8}, "structure": {"cell": {"a": 6.182, "b": 8.885, "c": 15.466}, "sites": [["Hf", "8f", 0.25, 0.25, 0.25], ["Hf", "8g", 0.2461, 0, 0], ["Au", "8i", 0, 0, 0.3332], ["Al", "8i", 0, 0, 0.1677], ["Al", "16m", 0, 0.2473, 0.4163]], "relaxed_in": "r²SCAN", "starting_structure": "a calculated one from the Alexandria database"}, "ground_state": {"method": "r²SCAN", "program": "dft", "energy_above_hull_meV_per_atom": 71, "magnetic_order": "none"}, "notes_on_the_results": {"notes": ["The plasma frequency is 3.24 eV along a, 2.29 along b and 2.19 along c, with a root mean square of 2.62. On their own k-mesh, these sums have 0.28 states per eV and atom at the Fermi level.", "The resistivity times λ is 21.4 × 10⁻¹⁶ Ω m² along a, 41.6 along b and 41.8 along c, with a harmonic mean of 31.7.", "The remaining notes are on the crystal's structure and ground state.", "The crystal lies 71 meV per atom above another structure of this formula, one from the Materials Project in space group R-3m."]}, "run_times": {"this_property": ["r²SCAN single point with band energies, 7 runs (12 atoms, 240 k-points): from 8 s (bands at 70 k-points) to 52 s (bands at 1,066 k-points) on 16 vCPUs (Intel Xeon), summing to 3.9 min.", "BoltzTraP2, band interpolation and Boltzmann transport, 4 runs (12 atoms): from 4 s (6 bands, 70 irreducible k-points) to 8 s (7 bands, 1,066 irreducible k-points) on 4 vCPUs (Intel Xeon), summing to 22 s.", "Together these used 63 vCPU-minutes."]}}